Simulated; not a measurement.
{"title": "Selective deposition: binding and first reactions of SiMe₃(OMe) [methoxytrimethylsilane] on amorphous SiO₂ with 4.1 OH per nm²", "notation": "A star marks what is bound to the surface. Me is methyl and OMe is methoxo.", "series": [{"series": "Selective deposition: SiMe₃(OMe) [methoxytrimethylsilane] on each surface", "what_changes": "the surface"}, {"series": "Selective deposition: each inhibitor on amorphous SiO₂ with 4.1 OH per nm²", "what_changes": "the inhibitor"}], "method": {"slab": "The slab was cut from a glass that the learned potential PET-MAD-S 1.6 quenched from the melt, and that r²SCAN+rVV10 relaxed to zero stress. Its lower part is held, and the cut bonds there are capped with H or OH. That potential chose which silanols to condense, and annealed the top, and r²SCAN+rVV10 then chose among several forms. For this record DFT relaxed all but the 34 held atoms of the slab's 101 (Si₂₉H₁₂O₆₀), in a periodic cell of 12.05 by 12.04 Å at 91° (1.45 nm²) that is 30 Å high.", "dft": "Plane-wave PAW DFT, with a cutoff of 540 eV (around which the plane waves fade out), the Γ point alone, Gaussian smearing of 0.01 eV and a dipole correction. Each gas is one molecule in a box, at the same cutoff. Structures were converged on r²SCAN+rVV10's own forces, to 0.03 eV/Å unless a doubt says otherwise, by our optimiser, in which a learned potential only chooses the next point. Each energy is then a single point with a search for lower electronic states, magnetic ones included. The values in HSE06-D3(BJ), optB88-vdW, rev-vdW-DF2 and ωB97M-V are such single points on r²SCAN+rVV10's structures, and not those methods' own minima or saddles.", "search_for_poses": "Poses of the whole molecule were proposed by the learned potential PET-MAD-S 1.6.0 and another learned potential, from 240 starts and by brief heating. DFT relaxed 6 of the lowest. The bound state is the lowest that stayed whole, of those and of the reactions' own starts, and a lower one may exist.", "search_for_reactions": "The sorts of reaction were chosen by rule, from the molecule's groups and the face's sites. Each was searched with the potential PET-MAD (PET-MAD-S 1.6, learned from r²SCAN without spin), with D3(BJ) added, from many docked starts at a few sites of each kind and from the lowest poses, by climbing from half-made bonds and by driving them. A second search with a learned potential proposed further paths. DFT followed the likeliest paths of the likeliest sorts, going by their tops and by how firmly their products are held. A product is its own path's, and a lower one may lie at another site. A saddle has a negative curvature in DFT, and was followed down on both sides. No barrier was searched for between the gas, the bound state and a path's own start. A lower path, or another reaction altogether, may exist.", "warnings": "The optimiser's points go through the program's interface for dynamics, which can warn of a trajectory's energy whenever the search jumps to an unrelated structure. A real change of electronic state at a given structure shows against its single point, and is then listed as a doubt.", "states": "All of these are r²SCAN+rVV10's, unless a key names another method. An atom's number is its place in the cell, and a bonded neighbour is any atom within about 1.3 times the sum of the covalent radii, which at a saddle can be a mere contact. Energies count from the surface before the step, with any arriving gas far away. An imaginary wavenumber is from DFT's curvature along a direction that the optimiser's model gave, so its size is a lower limit. A slab's gap and edges are those of the whole thin slab at its k-points, surface states and underside included, so they aren't the material's own. Where a molecule has no bound empty level, its LUMO is a state of its box. The dipole is the whole cell's, and is positive where its positive end is on top. Lists of vibrations hold the other atoms still, and so can give a smaller imaginary one. Positions are those of the molecule and the atoms that hold it, with the vacuum along +z."}, "known_errors": ["This method's transition states missed our check against measurements: r²SCAN+rVV10 put 18 of 19, mostly of small molecules on silicon and metals, lower against the gas than experiments do, and was off by 0.38 eV on average (76% of their mean size, or 3.7 decades in a rate at 250 °C), and rev-vdW-DF2 by 0.30 eV (59%). A second check judged r²SCAN+rVV10's mean errors by pass marks that we fixed beforehand. Its measurements are mostly of small molecules, and its desorptions mostly of weakly bound ones, near 200 K. The 55 free-energy barriers to desorption from metals were 22% off, mostly too high, which passes, but is no better than guessing one value for all (rev-vdW-DF2 was 30% off, mostly too low, and misses). Without Au and Ag r²SCAN+rVV10's error is 32%, which would miss. The 31 on bare oxides and graphite were 18% off, which passes (rev-vdW-DF2 was 29% off, and misses). The 20 prefactors of desorption were 1.5 decades off, mostly too high, which only just passes, but is no better than guessing one value for all. The 16 free-energy barriers to a first reaction on metals were 26% off, mostly too low, which misses (rev-vdW-DF2 was 26% off, mostly too low, and misses). The 14 free-energy barriers to a layer's decomposition on metals were 51% off, mostly too high, which misses, and is no better than guessing one value for all (rev-vdW-DF2 was 50% off, and misses). The worst was four times too high, in a perfect layer that left its fragments no free site, and 3 more layers gave no value. The 10 chances that a precursor reacts at a collision were 4.2 decades off, too high in 8, which misses, and is no better than guessing one value for all (rev-vdW-DF2 was 4.0 decades off, too high in 8, and misses). About half of those references are our estimates from the dose that saturates a face, whereas the calculation is for its best site. The 12 chances that H₂ or CH₄ reacts at a collision with a metal were 1.6 decades off, too high in 12, which passes (rev-vdW-DF2 was 1.0 decades off, too high in 10, and passes). The 43 full layers' densities were 27% off, which misses. On metals the outcome was right for 42 of 43 molecules that react on heating, and 18 of 27 that leave whole, which misses. Another 5 of its slowest cases hadn't ended. No rate was checked for a precursor of Mo, Ru or Hf, on a native oxide, or for any precursor on a layer.", "In r²SCAN+rVV10, 39 bound states moved by 0.02 eV on average (1% of the binding), and by 0.2 eV at most. The tops of 34 fastest reactions moved by 0.11 eV (11% of the barrier): four were lower by 0.1 to 0.5 eV, and three were higher, the worst by 0.8 and 1.2 eV. Once a slower reaction's top fell by 0.5 eV, which made it the fastest. Both searches share their potentials and their rules for sites, so they can miss the same path.", "Outside the rates, energies are electronic ones, extrapolated to no smearing, with no zero-point, thermal or entropy terms and no spin–orbit coupling. They hold for this slab and coverage, and the slab's size wasn't varied for this case.", "The face is one ideal slab, without steps, defects or impurities other than any that its description names, and it carries one such molecule in each cell.", "These are calculated steps on ideal slabs, and no forecast of whether or where a film grows, even where the methods agree. A rule that we built on such steps called 22 of 50 published cases of selective deposition rightly (44%), where always saying “no selectivity” gets 25.", "The SiO₂ slab isn't in its lowest form. The values here count from the slab as it was prepared, unless they say otherwise."], "doubts": ["This is one patch of 1.5 nm² of one glass, whose sites differ from each other and from other patches'. It has strained small rings, and hollows about 5 Å deep."], "binding": {"value": {"quantity": "adsorption energy, which is negative where it binds. With its sign turned it's the barrier to desorption, if none lies in the way of adsorption", "eV": {"r²SCAN+rVV10": -1.04, "HSE06-D3(BJ)": -1.13, "optB88-vdW": -1.25, "rev-vdW-DF2": -0.98, "ωB97M-V": -1.09}, "agreement": "The slab's 5 methods with dispersion agree on the sign, and span 0.27 eV, or 26% of r²SCAN+rVV10's value."}, "relaxed_poses_above_the_lowest_in_r²SCAN+rVV10_eV": "0.00, 0.00, 0.00, 0.01, 0.24, 0.34. These are the relaxations' own energies, before any search for a lower magnetic state.", "held_by": "1 hydrogen bond between its O and the face's H", "shortest_distances_Å": {"its O to the face's H": 1.72}, "states": {"the surface alone": {"bonded_neighbours_Å": {"H101": "O100 0.96"}, "bader_charges_e": {"H101": 0.62}, "gap_eV": {"r²SCAN+rVV10": 6.22, "HSE06-D3(BJ)": 7.34}, "band_edges_from_the_vacuum_eV": {"r²SCAN+rVV10": {"highest_filled": -8.15, "lowest_empty": -1.93}, "HSE06-D3(BJ)": {"highest_filled": -9.09, "lowest_empty": -1.75}}, "dipole_e_Å": -0.49}, "the free molecule": {"bonded_neighbours_Å": {"Si102": "O116 1.65, C103 1.86, C107 1.87, C111 1.87", "C115": "H118 1.09, H117 1.10, H119 1.10, O116 1.41", "O116": "C115 1.41, Si102 1.65"}, "bader_charges_e": {"Si102": 3.05, "C115": 0.58, "O116": -1.42}, "homo_lumo_gap_eV": {"r²SCAN+rVV10": 6.26, "HSE06-D3(BJ)": 6.7}}, "the bound molecule": {"bonded_neighbours_Å": {"H101": "O100 0.99", "Si102": "O116 1.69, C103 1.85, C107 1.86, C111 1.86", "C115": "H118 1.09, H119 1.09, H117 1.09, O116 1.43", "O116": "C115 1.43, Si102 1.69"}, "bader_charges_e": {"H101": 0.65, "Si102": 3.04, "C115": 0.52, "O116": -1.4, "sum over the atoms from the gas": 0.05}, "gap_eV": {"r²SCAN+rVV10": 5.21, "HSE06-D3(BJ)": 6.14}, "dipole_e_Å": -0.43}}, "vibrations": {"method": "r²SCAN+rVV10, harmonic, with imaginary wavenumbers written as negative", "moving_atoms": "C4H13OSi", "zero_point_energy_less_the_reactants_eV": 0.06, "wavenumbers_per_cm": [3162, 3120, 3110, 3106, 3103, 3101, 3099, 3094, 3081, 3026, 3020, 3018, 3007, 1500, 1498, 1473, 1457, 1450, 1445, 1439, 1437, 1428, 1281, 1273, 1268, 1207, 1170, 1088, 1044, 866, 861, 852, 800, 768, 756, 706, 686, 685, 663, 606, 345, 291, 244, 226, 223, 201, 184, 170, 159, 141, 120, 93, 84, 62, 48, 32, 26]}, "positions_Å": "O100 11.22 5.37 15.88; H101 12.12 5.00 16.04; Si102 15.30 4.77 16.27; C103 15.22 6.46 17.05; H104 16.17 6.68 17.54; H105 14.44 6.52 17.81; H106 15.05 7.24 16.31; C107 15.88 3.48 17.48; H108 15.93 2.49 17.03; H109 16.89 3.72 17.83; H110 15.23 3.42 18.36; C111 16.41 4.76 14.77; H112 17.44 4.90 15.10; H113 16.16 5.56 14.07; H114 16.37 3.81 14.23; C115 13.46 3.05 15.40; O116 13.72 4.40 15.82; H117 14.25 2.67 14.76; H118 12.52 3.04 14.84; H119 13.36 2.39 16.27"}, "reactions": [{"sort": "exchange of its OMe with the face's O–H", "equation": "O–H* + SiMe₃(OMe) → O–SiMe₃* + MeOH", "reacting_bonds": {"where_the_path's_search_began": "at an OH bonded to one Si, with that group's own hydrogen", "bonds_to_form": ["H101–O116", "Si102–O100"], "bonds_to_break": ["O100–H101", "Si102–O116"]}, "outcome": "One saddle was found on the path.", "values": [{"quantity": "barrier, from the bound molecule to the highest saddle", "eV": {"r²SCAN+rVV10": 1.44, "HSE06-D3(BJ)": 1.54, "optB88-vdW": 1.5, "rev-vdW-DF2": 1.41, "ωB97M-V": 1.46}, "agreement": "The slab's 5 methods with dispersion span 0.13 eV, or 9% of r²SCAN+rVV10's value."}, {"quantity": "energy of the highest saddle, from the reactants apart", "eV": {"r²SCAN+rVV10": 0.4, "HSE06-D3(BJ)": 0.41, "optB88-vdW": 0.25, "rev-vdW-DF2": 0.43, "ωB97M-V": 0.37}, "agreement": "The slab's 5 methods with dispersion agree on the sign, and span 0.18 eV, or 45% of r²SCAN+rVV10's value."}, {"quantity": "reaction energy with all the products on the surface, from the reactants apart", "eV": {"r²SCAN+rVV10": -0.86, "HSE06-D3(BJ)": -0.93, "optB88-vdW": -1.0, "rev-vdW-DF2": -0.77, "ωB97M-V": -0.88}, "agreement": "The slab's 5 methods with dispersion agree on the sign, and span 0.23 eV, or 27% of r²SCAN+rVV10's value."}, {"quantity": "reaction energy with the by-product in the gas, from the reactants apart", "eV": {"r²SCAN+rVV10": -0.39, "HSE06-D3(BJ)": -0.5, "optB88-vdW": -0.45, "rev-vdW-DF2": -0.35, "ωB97M-V": -0.42}, "agreement": "The slab's 5 methods with dispersion agree on the sign, and span 0.15 eV, or 38% of r²SCAN+rVV10's value."}, {"quantity": "desorption energy of the by-product, which includes the surface's relaxation afterwards, with no barrier searched for", "eV": {"r²SCAN+rVV10": 0.47, "HSE06-D3(BJ)": 0.43, "optB88-vdW": 0.54, "rev-vdW-DF2": 0.42, "ωB97M-V": 0.46}, "agreement": "The slab's 5 methods with dispersion agree on the sign, and span 0.12 eV, or 26% of r²SCAN+rVV10's value."}], "states": [{"state": "the path's start", "is": "a minimum", "energy_eV": -0.73, "lengths_Å": {"H101–O116": 1.59, "Si102–O100": 3.45, "O100–H101": 1.0, "Si102–O116": 1.68}, "bonded_neighbours_Å": {"O100": "H101 1.00, Si79 1.61", "H101": "O100 1.00", "Si102": "O116 1.68, C103 1.86, C111 1.86, C107 1.86", "O116": "C115 1.43, Si102 1.68"}, "bader_charges_e": {"O100": -1.51, "H101": 0.66, "Si102": 3.04, "O116": -1.4, "sum over the atoms from the gas": 0.06}, "gap_eV": {"r²SCAN+rVV10": 5.36, "HSE06-D3(BJ)": 6.3}, "dipole_e_Å": -0.2}, {"state": "the saddle", "is": "a saddle", "energy_eV": 0.4, "lengths_Å": {"H101–O116": 0.98, "Si102–O100": 2.12, "O100–H101": 1.83, "Si102–O116": 1.86}, "angles_deg": {"O100–H101–O116": 109, "Si102–O116–H101": 106, "H101–O100–Si102": 71, "O116–Si102–O100": 72}, "imaginary_wavenumber_per_cm": 124, "bonded_neighbours_Å": {"O100": "Si79 1.59, Si102 2.12", "H101": "O116 0.98", "Si102": "O116 1.86, O100 2.12, C103 1.86, C107 1.87, C111 1.90", "O116": "H101 0.98, C115 1.46, Si102 1.86"}, "bader_charges_e": {"O100": -1.61, "H101": 0.65, "Si102": 3.02, "O116": -1.3}, "gap_eV": {"r²SCAN+rVV10": 5.1, "HSE06-D3(BJ)": 5.96}, "dipole_e_Å": -0.38}, {"state": "the path's end", "is": "a minimum", "energy_eV": -0.86, "lengths_Å": {"H101–O116": 0.97, "Si102–O100": 1.68, "O100–H101": 3.84, "Si102–O116": 3.73}, "bonded_neighbours_Å": {"O100": "Si79 1.62, Si102 1.68", "H101": "O116 0.97", "Si102": "O100 1.68, C111 1.85, C103 1.86, C107 1.86", "O116": "H101 0.97, C115 1.42"}, "bader_charges_e": {"O100": -1.68, "H101": 0.58, "Si102": 3.05, "O116": -1.15}, "gap_eV": {"r²SCAN+rVV10": 4.97, "HSE06-D3(BJ)": 6.1}, "dipole_e_Å": -0.17}, {"state": "the surface after the step", "is": "a minimum", "lengths_Å": {"Si102–O100": 1.68}, "bonded_neighbours_Å": {"O100": "Si79 1.62, Si102 1.68", "Si102": "O100 1.68, C103 1.86, C111 1.86, C107 1.86"}, "bader_charges_e": {"O100": -1.68, "Si102": 3.05}, "gap_eV": {"r²SCAN+rVV10": 6.08, "HSE06-D3(BJ)": 6.97}, "band_edges_from_the_vacuum_eV": {"r²SCAN+rVV10": {"highest_filled": -7.64, "lowest_empty": -1.57}, "HSE06-D3(BJ)": {"highest_filled": -8.32, "lowest_empty": -1.36}}, "dipole_e_Å": -0.22}, {"state": "the leaving gas", "is": "a molecule of CH₄O", "lengths_Å": {"H101–O116": 0.96}, "bonded_neighbours_Å": {"H101": "O116 0.96", "O116": "H101 0.96, C115 1.42"}, "bader_charges_e": {"H101": 0.56, "O116": -1.11}, "homo_lumo_gap_eV": {"r²SCAN+rVV10": 6.43, "HSE06-D3(BJ)": 7.07}}], "vibrations_at_its_top": {"method": "r²SCAN+rVV10, harmonic, with imaginary wavenumbers written as negative", "moving_atoms": "C4H13O3Si", "zero_point_energy_less_the_reactants_eV": 0.1, "wavenumbers_per_cm": [3534, 3198, 3173, 3131, 3113, 3106, 3100, 3087, 3082, 3073, 3027, 3026, 3005, 1505, 1488, 1470, 1464, 1463, 1458, 1453, 1450, 1441, 1282, 1274, 1272, 1268, 1178, 1088, 977, 913, 879, 867, 834, 824, 789, 744, 715, 681, 659, 650, 621, 532, 483, 398, 368, 317, 309, 303, 293, 266, 240, 210, 195, 177, 163, 141, 132, 116, 98, 61, 46, 37, -111]}, "positions_Å": {"the saddle": "Si79 11.20 6.56 14.87; O100 11.20 5.27 15.80; H101 12.42 4.06 15.15; Si102 12.20 4.37 17.44; C103 12.64 6.08 18.05; H104 12.94 6.02 19.09; H105 11.83 6.79 17.94; H106 13.49 6.47 17.49; C107 10.53 3.64 17.84; H108 9.77 4.41 17.95; H109 10.19 2.97 17.04; H110 10.57 3.05 18.75; C111 13.36 3.29 18.48; H112 13.06 3.43 19.53; H113 14.41 3.59 18.43; H114 13.29 2.22 18.27; C115 13.98 2.75 15.59; O116 13.03 3.82 15.87; H117 14.75 2.79 16.35; H118 14.40 2.95 14.61; H119 13.45 1.79 15.61", "the surface after the step": "Si79 11.20 6.65 14.84; O100 11.23 5.40 15.87; Si102 12.12 5.11 17.27; C103 11.50 6.27 18.58; H104 12.01 6.12 19.53; H105 10.43 6.14 18.75; H106 11.66 7.31 18.27; C107 11.77 3.33 17.69; H108 10.70 3.11 17.63; H109 12.33 2.69 17.00; H110 12.10 3.09 18.70; C111 13.93 5.34 16.92; H112 14.53 4.98 17.76; H113 14.19 6.39 16.77; H114 14.24 4.79 16.03"}}], "rates": {"about": "Rates are by transition-state theory, from each named method's energies on r²SCAN+rVV10's structures, with a value for each temperature. The spread is the range of the methods' logarithms. rev-vdW-DF2 and optB88-vdW are close kin, so their agreement shows little. Gases are ideal, with their translation, rigid rotation, symmetry number and spin. Calculated vibrations are r²SCAN+rVV10's harmonic ones, of the whole molecule and of the surface's light atoms that it engages. A small imaginary one counts as real, and any under 50 cm⁻¹ is raised to that. Every site is taken to cover 0.2 nm², to match the calculated one, to ignore its neighbours and to trap each molecule that strikes it while it's empty. Desorption follows from that by detailed balance. “At once” marks a constant over kT/h, about 10¹³ s⁻¹, where this theory fails and no spread is given. A reaction's rate is how fast an unreacted site is converted for good, if that were its only reaction. A product can fall back until its by-product leaves, or until a further step uses it up, which is assumed to take a second. Only the time that a site spends unreacted is counted, so a rate can exceed that step's. The rate includes the wait for a molecule, so it can't exceed the collisions, and methods that all reach that limit may still differ on the barrier. Tunnelling, other conformers and a weakly bound molecule's free gliding are left out, so the spread isn't the whole error. These are single steps on an ideal face, and not rates of growth.", "celsius": [150, 250, 350, 450], "gas_pressure_Pa": 10, "log10_collisions_with_a_site_per_second": [4.4, 4.4, 4.3, 4.3], "the_whole_molecule": {"vibrations": "calculated", "entropy_of_adsorption_J_per_mol_K_at_250_C_and_1_bar": -192, "desorption": {"log10_prefactor_per_second_at_250_C": 18.2, "arrhenius_activation_energy_eV_at_250_C": {"r²SCAN+rVV10": 0.93, "rev-vdW-DF2": 0.87, "optB88-vdW": 1.15, "HSE06-D3(BJ)": 1.02, "ωB97M-V": 0.98}, "log10_rate_constant_per_second": {"r²SCAN+rVV10": [7.0, 9.2, 10.6, 11.6], "rev-vdW-DF2": [7.8, 9.8, 11.1, 12.1], "optB88-vdW": [4.5, 7.1, 8.9, 10.2], "HSE06-D3(BJ)": [6.0, 8.3, 9.9, 11.0], "ωB97M-V": [6.5, 8.8, 10.3, 11.3], "spread": [3.3, 2.7, 2.2, 1.9]}}, "log10_share_of_sites_taken_if_it_did_not_react": {"r²SCAN+rVV10": [-2.6, -4.8, -6.3, -7.3], "rev-vdW-DF2": [-3.4, -5.4, -6.8, -7.8], "optB88-vdW": [-0.4, -2.8, -4.6, -5.9], "HSE06-D3(BJ)": [-1.6, -4.0, -5.6, -6.7], "ωB97M-V": [-2.1, -4.4, -5.9, -7.0], "spread": [3.0, 2.6, 2.2, 1.9]}}, "reactions": [{"equation": "O–H* + SiMe₃(OMe) → O–SiMe₃* + MeOH", "vibrations": "calculated", "over_its_transition_state_from_the_bound_molecule": {"log10_prefactor_per_second_at_250_C": 11.5, "arrhenius_activation_energy_eV_at_250_C": {"r²SCAN+rVV10": 1.48, "rev-vdW-DF2": 1.44, "optB88-vdW": 1.53, "HSE06-D3(BJ)": 1.57, "ωB97M-V": 1.49}, "log10_rate_constant_per_second": {"r²SCAN+rVV10": [-6.1, -2.7, -0.4, 1.2], "rev-vdW-DF2": [-5.6, -2.4, -0.1, 1.5], "optB88-vdW": [-6.8, -3.3, -0.9, 0.8], "HSE06-D3(BJ)": [-7.2, -3.6, -1.2, 0.6], "ωB97M-V": [-6.3, -2.9, -0.6, 1.1], "spread": [1.6, 1.2, 1.1, 0.9]}}, "log10_reverse_rate_constant_per_second": {"r²SCAN+rVV10": [-4.3, -1.4, 0.5, 1.9], "rev-vdW-DF2": [-3.6, -0.8, 1.0, 2.4], "optB88-vdW": [-4.1, -1.3, 0.7, 2.1], "HSE06-D3(BJ)": [-5.2, -2.2, -0.1, 1.4], "ωB97M-V": [-4.3, -1.4, 0.6, 2.0], "spread": [1.6, 1.4, 1.1, 1.0]}, "desorption_of_its_by_product": {"log10_prefactor_per_second_at_250_C": 15.8, "arrhenius_activation_energy_eV_at_250_C": {"r²SCAN+rVV10": 0.36, "rev-vdW-DF2": 0.3, "optB88-vdW": 0.43, "HSE06-D3(BJ)": 0.32, "ωB97M-V": 0.35}, "log10_rate_constant_per_second": {"r²SCAN+rVV10": [11.5, 12.3, 12.9, "at once"], "rev-vdW-DF2": [12.1, 12.8, "at once", "at once"], "optB88-vdW": [10.6, 11.6, 12.3, 12.7], "HSE06-D3(BJ)": [11.9, 12.7, "at once", "at once"], "ωB97M-V": [11.5, 12.4, 12.9, "at once"], "spread": [1.5, 1.2, null, null]}}, "log10_chance_that_a_colliding_molecule_reacts_before_it_leaves": {"r²SCAN+rVV10": [-13.1, -11.9, -11.1, -10.4], "rev-vdW-DF2": [-13.4, -12.2, -11.3, -10.6], "optB88-vdW": [-11.3, -10.4, -9.8, -9.3], "HSE06-D3(BJ)": [-13.2, -11.9, -11.1, -10.4], "ωB97M-V": [-12.8, -11.6, -10.8, -10.2], "spread": [2.1, 1.8, 1.5, 1.3]}, "log10_rate_per_site_per_second": {"r²SCAN+rVV10": [-8.7, -7.6, -6.7, -6.1], "rev-vdW-DF2": [-9.0, -7.8, -7.0, -6.3], "optB88-vdW": [-7.1, -6.1, -5.5, -5.1], "HSE06-D3(BJ)": [-8.8, -7.6, -6.8, -6.2], "ωB97M-V": [-8.4, -7.3, -6.5, -5.9], "spread": [1.9, 1.7, 1.5, 1.2]}}]}, "run_times": ["placing of the adsorbate's starts, by geometry alone: 5 s on 4 vCPUs (AMD EPYC).", "relaxations with a learned potential, and not DFT, 2 runs (119 atoms): 2 to 47 s each on one shared H100.", "anneals by molecular dynamics, and relaxations with a learned potential, and not DFT, 2 runs (113 to 119 atoms): 38 to 42 s each on one shared H100.", "search for poses with the learned potential PET-MAD-S 1.6.0 and D3 (119 atoms): 2,555 s on 16 vCPUs (AMD EPYC).", "r²SCAN+rVV10 relaxation, with the learned potential PET-MAD choosing the steps, 11 runs (101 to 119 atoms): 36 to 122 s each on 16 vCPUs (AMD EPYC, Intel Xeon).", "r²SCAN+rVV10 single point, with a search for lower electronic states, 9 runs (101 to 119 atoms): 43 to 108 s each on 16 vCPUs (AMD EPYC).", "r²SCAN+rVV10 relaxation of a molecule in the DFT code, with the learned potential PET-MAD choosing the steps, 2 runs (6 to 18 atoms): 22 to 29 s each on 8 vCPUs (AMD EPYC).", "r²SCAN+rVV10 single point of a molecule in the DFT code, with a search for lower electronic states, 2 runs (6 to 18 atoms): 29 s each on 8 vCPUs (AMD EPYC).", "search for the step's paths with the learned potential PET-MAD and D3(BJ) (119 atoms): 2,559 s on 16 vCPUs (Intel Xeon).", "first guesses at the step's saddles with the learned potential PET-MAD and D3(BJ) (119 atoms): 322 s on 16 vCPUs (Intel Xeon).", "searches for saddles and their ends with a learned potential, and not DFT, 3 runs (119 atoms): 46 to 362 s each on one shared H100.", "turning groups about their bonds, with no energies: 3 s on 4 vCPUs (AMD EPYC).", "checks of the proposed structures with the learned potential PET-MAD and D3(BJ) (119 atoms): 576 s on 8 vCPUs (AMD EPYC).", "r²SCAN+rVV10 search for saddles and their ends in the DFT code, with the learned potential PET-MAD choosing the steps (119 atoms): 1,835 s on 16 vCPUs (AMD EPYC).", "rev-vdW-DF2 single point of a molecule in the DFT code, with a search for lower electronic states, 2 runs (6 to 18 atoms): 19 to 45 s each on 8 vCPUs (AMD EPYC).", "optB88-vdW single point of a molecule in the DFT code, with a search for lower electronic states, 2 runs (6 to 18 atoms): 20 to 34 s each on 8 vCPUs (AMD EPYC).", "HSE06-D3(BJ) single point of a molecule in the DFT code, with a search for lower electronic states, 2 runs (6 to 18 atoms): 24 to 57 s each on 8 vCPUs (AMD EPYC).", "ωB97M-V single point of a molecule in the DFT code, with a search for lower electronic states, 2 runs (6 to 18 atoms): 57 to 169 s each on 8 vCPUs (AMD EPYC, Intel Xeon).", "rev-vdW-DF2 single point, with a search for lower electronic states, 2 runs (101 to 119 atoms): 30 to 60 s each on 16 vCPUs (AMD EPYC).", "optB88-vdW single point, with a search for lower electronic states, 2 runs (101 to 119 atoms): 28 to 61 s each on 16 vCPUs (AMD EPYC).", "HSE06-D3(BJ) single point, with a search for lower electronic states, 2 runs (101 to 119 atoms): 13 to 16 s each on one H200.", "ωB97M-V single point, with a search for lower electronic states, 2 runs (101 to 119 atoms): 26 to 32 s each on one H200.", "rev-vdW-DF2 single points on 4 structures in the DFT code, with a search for lower electronic states (119 atoms): 201 s on 16 vCPUs (AMD EPYC).", "optB88-vdW single points on 4 structures in the DFT code, with a search for lower electronic states (119 atoms): 266 s on 16 vCPUs (AMD EPYC).", "HSE06-D3(BJ) single points on 4 structures in the DFT code, with a search for lower electronic states (119 atoms): 60 s on one H200.", "ωB97M-V single points on 4 structures in the DFT code, with a search for lower electronic states (119 atoms): 97 s on one H200.", "r²SCAN+rVV10 force constants by finite differences in the DFT code, 11 runs (101 to 119 atoms): 53 to 1,124 s each on 16 vCPUs (AMD EPYC).", "r²SCAN+rVV10 force constants by finite differences in the DFT code, 2 runs (6 to 18 atoms): 139 to 855 s each on 8 vCPUs (AMD EPYC)."]}